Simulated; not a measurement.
{"formula": "ScOs2", "space_group": "P6_3/mmc", "property": "relaxed structure and ground state", "method": {"name": "r²SCAN", "program": "ABINIT 10.8.3", "in_general": "The crystal is relaxed with density functional theory in ABINIT, a plane-wave PAW code, using r²SCAN, a meta-GGA functional, with spin. DFT starts from a learned potential's guess (PET-MAD or PET-OMat) where that lies near the starting structure, and from the starting structure too where the guess goes far. A few collinear magnetic orders are tried wherever a moment survives, and the relaxation keeps the starting symmetry unless such an order lowers it. All this is at 0 K, for perfectly ordered crystals, without zero-point energy, spin–orbit coupling, a Hubbard U or long-range dispersion forces. ABINIT's PAW files are the JTH set, which was made with PBE."}, "values": {"volume_Å3_per_atom": 16.54, "density_g_per_cm3": 14.24, "formation_energy_eV_per_atom": -0.436, "band_gap_eV": 0.0, "magnetic_order": "none"}, "structure": {"cell": {"a": 5.191, "c": 8.504}, "sites": [["Sc", "4f", "1/3", "2/3", 0.0675], ["Os", "2a", 0, 0, 0], ["Os", "6h", 0.8262, 0.6524, 0.25]], "relaxed_in": "r²SCAN", "starting_structure": "a calculated one from the Materials Project", "before_relaxation": {"space_group": "P6_3/mmc", "cell": {"a": 5.177, "c": 8.597}, "sites": [["Sc", "4f", "1/3", "2/3", 0.067], ["Os", "2a", 0, 0, 0], ["Os", "6h", 0.8272, 0.6544, 0.25]]}}, "notes_on_the_results": {"notes": ["Relaxed ScOs₂: space group P6_3/mmc, 12 atoms in the primitive cell, 16.54 Å³ per atom, 14.24 g/cm³", "Neighbours: Sc has 12 Os (6 at 3.03, 3 at 3.05 and 3 at 3.06 Å) and 4 Sc (1 at 3.10 and 3 at 3.21 Å). Os1 has 6 Os at 2.64 Å and 6 Sc at 3.05 Å [icosahedron]. Os2 has 6 Os (2 at 2.48, 2 at 2.64 and 2 at 2.71 Å) and 6 Sc (4 at 3.03 and 2 at 3.06 Å) [icosahedron].", "Formation energy: −0.436 eV per atom, from hcp Sc (space group P6_3/mmc, ferromagnetic in r²SCAN, unlike the real metal; the moments lower it by about 40 meV per atom) and hcp Os (space group P6_3/mmc).", "Magnetism: no moments. No lower state came from starting with parallel or opposed spins.", "Band gap (r²SCAN): none, so it is a metal. The density of states at the Fermi level, averaged over about 0.1 eV, is 0.89 per eV per atom."]}, "run_times": {"this_calculation": ["ABINIT, r²SCAN single point, 10 runs (12 atoms): from 2.7 min (144 k-points, light settings) to 14 min (144 k-points, spin-polarised, light settings) on 16 vCPUs, summing to 64 min.", "The learned potential PET-OMat, finite-difference Hessian to precondition DFT's relaxation, 2 runs (12 atoms): 7 to 11 s each on 4 vCPUs (AMD EPYC).", "ABINIT, r²SCAN relaxation, 2 runs (12 atoms, 3 steps): 6.8 min (320 k-points) and 7.1 min (144 k-points) on 16 vCPUs (Intel Xeon).", "ABINIT, r²SCAN single point with band energies (12 atoms, 320 k-points, bands at 74 k-points): 6.1 min on 16 vCPUs (Intel Xeon).", "Together these used 22 vCPU-hours."]}}